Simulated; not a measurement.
{"property": "adsorption energy", "adsorbate": "SiH(NMe2)3", "adsorbate_name": "tris(dimethylamino)silane", "adsorbate_formula": "C6H19N3Si", "surface": "bare Ir(111)", "series": ["Adsorption of the dimethylaminosilanes on bare Ir(111), changing the number of amino groups", "Adsorption of SiH(NMe2)3 on the close-packed faces of bare metals, changing the metal"], "definition": "The energy of the slab with one adsorbate, less those of the relaxed clean slab and the free adsorbate, so that a negative one means binding. It has no zero-point, thermal or spin–orbit term.", "method": "Plane-wave PAW DFT, with a dipole correction and Gaussian smearing of 0.2 eV, extrapolated to none. r²SCAN+rVV10 relaxed the slabs at a cutoff of 570 eV with a shifted 2×2 mesh, and their energies are single points with a shifted 3×3 mesh. rev-vdW-DF2 and vdW-DF2 each relaxed the lowest structure and its references again, with no search of its own (so a looser form may be lower in it) and with the slab scaled to its own lattice, at 510 eV (570 for vdW-DF2). The free adsorbate is in a box, at Γ with 0.01 eV of smearing, relaxed from a conformer that the learned potential OrbMol chose. The DFT code's cutoffs are the middle of a smooth edge, and its single points have its search for lower electronic states. The slab's runs have no spin.", "slab": "The slab was cut from the bulk crystal, with 4 atomic layers. The lowest 2 are held at the bulk's places. Its cell has 64 Ir, and one adsorbate on one side, which is 0.98 per nm².", "search": "The learned potential PET-MAD with D3 and another learned potential proposed poses from 240 starts and 48 further moves. DFT took a few steps in 13 trials, and went on to relax 6. The search was for the whole molecule, and didn't look for its reactions, whose products may lie much lower. Starts were put in contact, so a barrier may lie between the gas and a structure here.", "known_errors": "Against 16 measured energies of NH₃ and small organic molecules on Cu, Ag, Au and Pt, r²SCAN+rVV10 failed our check. It missed them by 0.22 eV on average (31% of their mean), always binding too strongly, and changes between like cases by 0.22 eV (42%). The other methods' errors in the energies were 11% in rev-vdW-DF2, 34% in vdW-DF2 and 55% in RPBE (4 cases). None of those adsorbates had Si. Against the RPA on its own structures, on Cu, Ru, Mo and TiN, r²SCAN+rVV10 bound molecules more strongly by 0.42 eV on average (44%, in 38 cases), and atoms and radicals by 0.45 eV (12%, in 17). rev-vdW-DF2 did so by 21% and 13%. In 70 random cases, two searches that were at least as thorough as this one differed by over 0.05 eV in five (by up to 1.2 eV, or about 50%), and in a sixth only one of them found a minimum with the molecule whole. So a lower structure is missed in a few per cent or more. In 25 cases, 1.3 to 2 times the area moved the energy by 0.02 eV on average (1%), and 0.19 at most. On ten metallic faces two more held layers moved CO's and O's energies by 0.06 eV on average (2%), and by 0.13 at most. ", "adsorption_energy_eV": {"r²SCAN+rVV10": -1.92, "rev-vdW-DF2": -1.56}, "lower_product_from_another_start": {"about": "So in r²SCAN+rVV10 the whole adsorbate is at best metastable. The barrier to this wasn't calculated and may be high, and other products may lie lower.", "binding": "It is split into C6H18N3Si (bonded to the surface's Ir) and H (bonded to the surface's Ir). Within the adsorbate 1 Si–H bond opened.", "energy_from_the_same_zero_eV": {"r²SCAN+rVV10": -3.7, "rev-vdW-DF2": -3.12}}, "log10_of_the_desorption_rate_per_s": {"about": "Only an estimate, which takes the binding energy for the barrier. Its prefactor of 1e16 per second is assumed, and could be off by two or three powers of ten. Each 0.1 eV of error in the energy is about another, and r²SCAN+rVV10 mostly binds too strongly, so the true rate is probably higher, and may lie outside the range. A reaction may come first.", "150 °C": {"r²SCAN+rVV10": -7, "range_over_the_functionals": [-7, 2]}, "300 °C": {"r²SCAN+rVV10": -1, "range_over_the_functionals": [-1, 6]}}, "in_r²SCAN+rVV10": {"geometry": {"about": "A bond here is a distance within 0.4 Å of the sum of two covalent radii, or 0.3 Å with H.", "binding": "1 of its H is bonded to 1 Ir of the surface.", "bonds_to_the_surface": {"adsorbate H (which had bonds to 1 Si) to surface Ir": {"ang": [1.69], "bond_index_ICOBI": [0.29]}}, "height_of_its_lowest_C_over_the_outermost_Ir_ang": 3.27, "its_most_changed_bonds_free_and_adsorbed_ang": {"Si–H": [[1.49, 1.652]], "Si–N": [[1.718, 1.69], [1.716, 1.689], [1.713, 1.69]]}, "largest_move_in_the_slab_but_for_H_ang": {"Ir": 0.1}, "shortest_distance_to_its_periodic_images_ang": 4.31}, "parts_of_the_energy_eV": {"straining_the_slab": 0.07, "straining_the_adsorbate": 0.45, "between_its_periodic_images_without_the_slab": -0.02, "joining_the_two_in_those_shapes": -2.42}, "rVV10's_term_within_the_whole_eV": -0.9, "bader_charges_e": {"net_on_the_adsorbate's_atoms": 0.34, "at_its_closest_bonds_before_and_after": {"adsorbate H (which had bonds to 1 Si)": [-0.72, -0.48], "surface Ir": [-0.07, -0.02]}}, "dipole_of_the_free_adsorbate_debye": 0.69, "work_function_clean_and_covered_eV": [5.63, 3.81], "d_band_centre_of_the_clean_site_from_the_fermi_level_eV": {"Ir": -2.32}, "other_relaxed_structures": [{"binding": "2 of its N are each bonded to 1 Ir of the surface.", "closest_bonds": ["adsorbate N (which had bonds to 2 C and 1 Si) to surface Ir, 2.26 Å", "adsorbate N (which had bonds to 2 C and 1 Si) to surface Ir, 2.29 Å"], "energy_from_the_same_zero_eV": -1.87}], "structure": {"about": "In Å, from the slab's nearest atom, with z along the outward normal.", "cell_ang": [[10.844, 0.0, 0.0], [-5.422, 9.391, 0.0], [0.0, 0.0, 28.0]], "adsorbate": ["Si 0.00 0.00 3.34", "H -0.01 0.00 1.69", "C -1.56 2.22 3.18", "N -0.39 1.59 3.76", "C 0.56 2.54 4.31", "H -2.11 2.79 3.94", "H -2.24 1.49 2.74", "H -1.27 2.93 2.38", "H 1.38 2.02 4.80", "H 0.05 3.17 5.05", "H 0.96 3.20 3.52", "C 2.71 0.24 3.18", "N 1.57 -0.46 3.75", "C 1.93 -1.76 4.29", "H 2.41 1.20 2.75", "H 3.18 -0.35 2.38", "H 3.47 0.42 3.94", "H 2.29 -2.43 3.50", "H 1.07 -2.22 4.78", "H 2.72 -1.65 5.03", "C -1.15 -2.47 3.19", "N -1.18 -1.14 3.76", "C -2.48 -0.79 4.30", "H -0.18 -2.69 2.74", "H -1.92 -2.59 2.40", "H -1.35 -3.23 3.96", "H -2.77 -1.54 5.05", "H -2.45 0.18 4.79", "H -3.25 -0.77 3.52"], "nearest_atoms_of_the_slab": ["Ir 0.00 0.00 0.00", "Ir 2.73 0.00 -0.10", "Ir -1.36 2.37 -0.10", "Ir -1.37 -2.36 -0.11", "Ir -2.73 0.00 -0.10", "Ir 1.37 -2.36 -0.10", "Ir 1.36 2.37 -0.10", "Ir 4.07 -2.35 -0.10", "Ir 0.00 4.70 -0.10", "Ir -4.07 -2.35 -0.10", "Ir 5.42 0.00 -0.10", "Ir -2.71 -4.70 -0.10", "Ir -2.71 4.70 -0.10", "Ir 0.00 -4.70 -0.10", "Ir -4.07 2.35 -0.10", "Ir 4.07 2.35 -0.10"]}}, "as_the_other_functionals_relaxed_it": {"rev-vdW-DF2": {"lattice_longer_by_percent": 0.6, "bond_from_its_H_to_Ir_ang": 1.72}, "vdW-DF2": {"lattice_longer_by_percent": 4.0, "bond_from_its_H_to_Ir_ang": 1.79}}, "orbital_levels_from_the_vacuum_eV": {"about": "An empty level within 1.2 eV of the vacuum is left out.", "r²SCAN+rVV10": {"free_adsorbate": {"highest_filled": -4.91}}}, "runs_below": "They are those on the slab with its adsorbate, and any that ran out of memory. The references' had like inputs, and are left out with their warnings. The first steps were stopped after six on purpose, which the DFT code can call a failure.", "run_times": ["relaxations with a learned potential, and not DFT (93 atoms): 41 s on one shared H100.", "search for poses with the learned potential PET-MAD-S 1.6.0 and D3 (93 atoms): 1,060 s on 16 vCPUs (Intel Xeon).", "r²SCAN+rVV10 first steps from several poses in the DFT code, 4 runs (93 atoms): 421 to 1,770 s each on 8 vCPUs (AMD EPYC, Intel Xeon).", "r²SCAN+rVV10 relaxation, 5 runs (93 atoms): 92 to 614 s each on 8 vCPUs (AMD EPYC, Intel Xeon).", "r²SCAN+rVV10 single point, 3 runs (93 atoms): 574 to 1,664 s each on 8 vCPUs (Intel Xeon).", "rev-vdW-DF2 relaxation, 2 runs (93 atoms): 279 to 650 s each on 8 vCPUs (AMD EPYC, Intel Xeon).", "rev-vdW-DF2 single point, 2 runs (93 atoms): 178 to 408 s each on 8 vCPUs (AMD EPYC, Intel Xeon).", "vdW-DF2 relaxation, 2 runs (93 atoms): 491 to 742 s each on 8 vCPUs (AMD EPYC, Intel Xeon).", "vdW-DF2 single point, 2 runs (93 atoms): 148 s each on 8 vCPUs (AMD EPYC)."]}